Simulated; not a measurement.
{"fragment": "Ru(chd)(CO)3", "formula": "RuC9H8O3", "covered_by": "CH3*, 10 in the cell, or 6.2 a nm²", "abbreviations": {"chd": "1,3-cyclohexadiene, C6H8"}, "face": "RuAl(100)", "about": "Part of a network of reactions for the thermal atomic layer deposition of RuAl on itself. The slab was cut from the crystal at rev-vdW-DF2's lattice (a = 2.993 Å), and is 8.8 Å thick, with its lowest 57% of atoms held and Al outermost. In rev-vdW-DF2 it had the lowest surface energy of 8 endings of 5 low-index faces that aren't polar, each in its smallest cell, at chemical potentials midway between those of the film's equilibria with its two neighbouring solids. In rev-vdW-DF2's tests of this slab with Cl, CO and an adatom, a finer k-mesh than the energies' moved an energy of adsorption by up to 0.02 eV (0.9%), a wider cell (where the site was the same) by 0.02 eV (0.9%), and more held layers by 0.02 eV (1.2%), where the percentages are of those energies' mean size.", "method": "Plane-wave PAW DFT in our DFT code. rev-vdW-DF2 made the structures and vibrations, from starts that learned potentials proposed, and r²SCAN+rVV10, optB88-vdW and RPBE are single points on those structures. optB88-vdW is close kin to rev-vdW-DF2, so their agreement shows little. RPBE has no dispersion, so it binds large fragments too weakly, to the slab and to each other. A star marks what is adsorbed. Energies are electronic, with no zero-point energy unless they say so. PET-MAD ran with D3 dispersion. The slab is Al72Ru54, with its lowest 72 atoms held, in a cell of 1.61 nm² by 30 Å, with a dipole correction. Its k-mesh is 2×2 shifted for structures and 3×3 for energies, which are extrapolated from a Gaussian smearing of 0.2 eV. Each energy had a search for lower electronic states. rev-vdW-DF2's also tested for a magnet, and the other methods have spin only where it found one. In a bond or a structure the slab's atoms are marked (s) and the layer's (l), and z is from the slab's highest atom under the layer alone. Atoms count as bonded within 1.22 times the sum of their covalent radii plus 0.1 Å, and hollows of different stacking aren't told apart. Wavenumbers are with the slab held still, so by the reduced mass the stretch of a bond to one of its atoms is too low, by up to about half where that atom is much the lighter. The layer is held still too, so the stretch of a heavy atom's bond to one of its light atoms can be several times too low. The layer's copies are spectators, and whatever the equation names is added to them. Every structure has that same count, which stay whole on the slab but are arranged anew, and its energy is taken against the layer alone, as its own search arranged it, which needn't be the lowest way. What is added can squeeze the spectators into the rest of a small cell, which can cost more than on a wide face at this coverage. Only a metal atom that is added, bare or in a complex, may bond to spectators, and not if one of its ligands is their like. Any other bond to one counts as another species, and so as another step. Whether such a layer would form, or last at a process's temperature, isn't tested here.", "the_layer_alone_in_rev-vdW-DF2": {"copies_by_their_bonds": {"C to 1 Al": 10}}, "known_errors": ["Against 9 binding energies of H, O and small molecules on Ru, Rh and Ir, derived from measurements, the mean absolute error was 0.33 eV (29% of the mean size) in rev-vdW-DF2, 0.49 (43%) in r²SCAN+rVV10, 0.33 (29%) in optB88-vdW and 0.29 (25%) in RPBE. In rev-vdW-DF2, all of them were too strong. RPBE's error is mostly that of NH₃ and two alkanes, which it binds too weakly or not at all. In rev-vdW-DF2, 7 differences between them of over 0.2 eV (0.61 on average) were 25% off, and 100% had the right sign. So rev-vdW-DF2 missed our pass mark (0.2 eV and 25%, with differences under 50% off and 85% right in sign). Trends between faces are barely tested. No measured case had a halogen, a precursor or a large ligand, or was on Mo or a compound.", "In all 26 whole reactions that were checked against tabulated enthalpies (of metal halides, carbonyls and RuO₄), all four methods put the way from the gaseous precursor to the film too far uphill, by a mean 1.6 to 1.9 eV a molecule (47% to 57% of the mean size). Their spread doesn't show this error, and how it's shared among the steps is unknown.", "That check is of clean faces. Among spectators only two values were checked, water's binding among O on Ru and CO's barrier to burning among O on Rh (with 0.44 of a layer, against the measured 0.5), and the mean absolute error was 0.18 eV (20% of the mean size) in rev-vdW-DF2, 0.33 (37%) in r²SCAN+rVV10, 0.18 (21%) in optB88-vdW and 0.27 (30%) in RPBE. These are too few for a pass.", "A lower arrangement may exist. A fragment that is no step's reactant has seldom had such a start.", "Of 161 random states and tops on covered faces, a search twice as long from another seed found one lower by over 0.1 eV for 29 (18%), by 1.12 eV at most, and only a higher one for 25. It found one for 1 of the 2 that had none.", "In 14 random cases with no spin in the narrower cells, VASP's r²SCAN+rVV10 gave the saddles' heights over their two ends within 0.008 eV of this program's on average (1.0% of their mean size), and 0.04 eV at worst."], "search": "The learned potential PET-MAD relaxed 56 starts, and then 48 changes to the lowest. The starts brought the free molecule down onto the layer or into a hole in it, or took its poses from the clean face, so a lower form may lie behind a barrier. One more had DFT's state on the clean face, held while the spectators settled. Another learned potential relaxed the lowest again. DFT relaxed 6 of the proposed structures.", "reaction": "Ru(chd)(CO)3(g) → Ru(chd)(CO)3*", "its_energy_eV": {"covered": {"rev-vdW-DF2": -0.68, "r²SCAN+rVV10": -0.9, "optB88-vdW": -0.89, "RPBE": 0.52, "range": "1.42 eV, 190% of their mean size (0.22 eV without RPBE)", "signs": "differ, but only by RPBE's"}, "clean": {"rev-vdW-DF2": -1.51, "r²SCAN+rVV10": -1.51, "optB88-vdW": -1.68, "RPBE": 0.05}}, "rise_from_the_clean_face_eV": {"rev-vdW-DF2": 0.83, "r²SCAN+rVV10": 0.61, "optB88-vdW": 0.79, "RPBE": 0.47, "range": "0.36 eV, 53% of their mean size (0.22 eV without RPBE)", "signs": "agree"}, "in_rev-vdW-DF2": {"bonded": "O to 1 Al", "bonded_on_the_clean_face": "Ru to 1 Al; C to 1 Al; O to 1 Al (×2)", "bonds_to_the_slab_Å": {"O19–Al(s)": [2.03]}, "own_bonds_Å": {"Ru1–C2": 2.21, "Ru1–C4": 2.21, "C2–C4": 1.42, "Ru1–C6": 2.24, "C4–C6": 1.44, "C6–C8": 1.52, "C8–C11": 1.54, "Ru1–C14": 2.25, "C2–C14": 1.44, "C11–C14": 1.52, "Ru1–C16": 1.94, "C16–O17": 1.15, "Ru1–C18": 1.88, "C18–O19": 1.18, "Ru1–C20": 1.93, "C20–O21": 1.15}, "bader_charge_e": -0.08, "bader_charges_e": {"Ru1": 0.83, "C2": -0.1, "C4": -0.1, "C6": -0.12, "C8": 0.06, "C11": 0.06, "C14": -0.13, "C16": 0.95, "O17": -1.11, "C18": 0.83, "O19": -1.3, "C20": 0.96, "O21": -1.11}, "work_function_eV": {"the_layer_alone": 5.01, "with_it": 4.1}, "wavenumbers_cm-1": "23 25 32 57 61 68 73 80 86 100 156 160 167 246 322 360 381 406 424 442 450 453 484 521 527 535 559 584 621 795 828 837 846 874 921 932 993 997 1013 1067 1103 1131 1172 1224 1243 1303 1319 1384 1410 1422 1442 1457 1830 1993 2037 2911 2925 2970 2987 3052 3063 3084 3096", "to_the_nearest_spectators_Å": ["C18–H(l) 2.53", "C18–H(l) 2.59", "H5–H(l) 2.61"], "structure_Å": "Ru1 0.00 0.00 4.82; C2 1.72 -0.12 6.20; H3 2.45 0.68 6.22; C4 1.81 -1.19 5.26; H5 2.62 -1.23 4.53; C6 0.69 -2.09 5.25; H7 0.65 -2.80 4.42; C8 0.10 -2.57 6.56; H9 0.72 -3.40 6.94; H10 -0.89 -3.00 6.37; C11 0.01 -1.43 7.59; H12 0.61 -1.67 8.48; H13 -1.02 -1.29 7.94; C14 0.52 -0.12 7.00; H15 0.34 0.77 7.61; C16 -0.08 1.93 4.84; O17 -0.11 3.08 4.91; C18 0.02 -0.09 2.94; O19 0.00 -0.13 1.76; C20 -1.86 -0.38 5.11; O21 -2.97 -0.65 5.31; Al(s) 0.06 -0.15 -0.26; H(l) 1.85 1.61 2.55; H(l) 1.93 -1.77 2.47; H(l) 3.22 0.10 2.36"}, "run_times": ["a search for a fragment's layers with the learned potential PET-MAD (214 atoms): 13,337 s on 16 vCPUs (Intel Xeon).", "anneals by molecular dynamics, and relaxations with a learned potential, and not DFT (166 atoms): 128 s on one shared H100.", "relaxations with a learned potential, and not DFT, 2 runs (166 to 187 atoms): 1 to 3 s each on one shared H100.", "rev-vdW-DF2 relaxation of a slab in our DFT code, 10 runs (166 to 187 atoms): 156 to 1,357 s each on 16 vCPUs (AMD EPYC, AMD EPYC 9755, Intel Xeon).", "rev-vdW-DF2 single point on a slab in our DFT code, with a search for lower electronic states, 5 runs (166 to 187 atoms): 47 to 1,663 s each on 16 vCPUs (AMD EPYC, Intel Xeon).", "a search for a fragment's poses with the learned potential PET-MAD (147 atoms): 1,534 s on 16 vCPUs (AMD EPYC).", "a search for a fragment's poses among spectators with the learned potential PET-MAD (187 atoms): 2,711 s on 16 vCPUs (AMD EPYC).", "a search for spectators' places around a held fragment with the learned potential PET-MAD (187 atoms): 305 s on 16 vCPUs (Intel Xeon).", "r²SCAN+rVV10 single point on a slab in our DFT code, with a search for lower electronic states, 3 runs (166 to 187 atoms): 320 to 341 s each on 16 vCPUs (AMD EPYC, Intel Xeon).", "optB88-vdW single point on a slab in our DFT code, with a search for lower electronic states, 3 runs (166 to 187 atoms): 101 to 135 s each on 16 vCPUs (AMD EPYC, Intel Xeon).", "RPBE single point on a slab in our DFT code, with a search for lower electronic states, 3 runs (166 to 187 atoms): 88 to 183 s each on 16 vCPUs (AMD EPYC, Intel Xeon).", "rev-vdW-DF2 force constants of an adsorbate by finite differences in our DFT code, 4 runs (187 atoms): 1,239 to 2,454 s each on 16 vCPUs (AMD EPYC, Intel Xeon).", "rev-vdW-DF2 relaxation with a molecule's height held in our DFT code, with the learned potential PET-MAD choosing the steps, 2 runs (187 atoms): 455 to 961 s each on 16 vCPUs (AMD EPYC, Intel Xeon)."]}